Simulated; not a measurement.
{"formula": "CuAuSe4", "space_group": "P2_1/m", "property": "point defect", "of": {"defect": "P on Se's site", "site": ["Se", "2e", 0.5676, 0.25, 0.632]}, "method": {"name": "r²SCAN supercell at one k-point, searched from several starting structures in PBEsol, corrected for its size, and set against HSE06's band edges", "program": "VASP 6.6.1, with our DFT code for the band edges and the permittivity, and pydefect 0.10.1 for the correction", "known_error": "Twenty-four acceptors' levels were 0.26 eV from measured ones on average, and mostly too deep; formation energies were 0.5 eV off for Schottky and Frenkel pairs, nearly all in halides, and a like calculation of neutral oxygen vacancies was 0.8 eV off."}, "notes": ["The remaining notes are on the crystal's structure and ground state.", "r²SCAN puts Cu's and Ag's filled d levels too high, so such a compound's gap is typically 0.6 to 1.1 eV too narrow, and can close."], "values": {"host_band_gap_eV": 0.48, "stable_charges": [1, 0, -1], "transition_levels": [{"charges": "+1/0", "above_valence_band_eV": 0.1, "below_conduction_band_eV": 0.38}, {"charges": "0/-1", "above_valence_band_eV": 0.14, "below_conduction_band_eV": 0.35}], "formation_energy_with_fermi_level_at_valence_band_top_eV": {"+1": 1.09, "0": 1.19, "-1": 1.33}, "formation_energy_with_fermi_level_in_mid_gap_eV": 1.09, "growth_for_these_energies": {"favours_the_defect": "most", "chemical_potentials_from_elements_at_0_K_eV": {"P": -0.4, "Se": -0.01}, "in_equilibrium_with": ["solid AuSe from the Materials Project", "solid AuPSe₄ (structure by analogy)", "solid Cu₃PSe₄ from the Materials Project"]}, "unpaired_electrons": {"+1": 0, "0": 1, "-1": 0}}, "structure": {"cell": {"a": 4.488, "b": 7.453, "c": 8.124, "beta": 93.62}, "sites": [["Cu", "2e", 0.4605, 0.25, 0.3385], ["Au", "2a", 0, 0, 0], ["Se", "2e", 0.5676, 0.25, 0.632], ["Se", "2e", 0.6541, 0.25, 0.0675], ["Se", "4f", 0.1038, 0.4995, 0.3054]], "relaxed_in": "r²SCAN", "starting_structure": "a measured one from the Crystallography Open Database"}, "ground_state": {"method": "r²SCAN", "program": "our DFT code", "energy_above_hull_meV_per_atom": 0, "magnetic_order": "none"}, "notes_on_the_results": {"notes": ["Charges from +1 to −1 were calculated, in a supercell of 48 atoms whose images lie 11.0 Å apart. There, at one mean-value k-point, away from Γ, VASP relaxed eleven defect structures with PBEsol, and then, with r²SCAN, the best at each charge that the defect held. A relaxation stops, often at its first step in the second functional, once it is predicted to gain under 4 meV more in the first or 8 meV in the second, and that gain is counted. One that runs out of steps may have up to 50 meV left. The size correction (after Kumagai and Oba) uses a static permittivity of 12 to 22 by axis. Of three sites it is on the one that is lowest at a charge of −1, by 0.12 and 0.25 eV in PBEsol. Its other charges were started only there, and on another site its levels may differ.", "Aligned by the mean electrostatic potential, HSE06's valence-band top lies 0.36 eV below r²SCAN's, and its conduction-band bottom 0.02 eV above r²SCAN's, whose gap is 0.10 eV with the supercell's settings. These values leave out spin–orbit coupling, which widens the ground state's gap by 0.02 eV. Unless it is said below, a deep level stays put while those edges move, so its depth changes by that edge's shift.", "At a charge of 0 the hole has a wide orbital made of the band's own states, so that hole's energy is counted from the valence-band top, and moves with it from r²SCAN to HSE06.", "At a charge of −1, it has 2 Se at 2.28 Å and 1 Cu at 2.29 Å, where Se had 1 Cu at 2.40 Å and 2 Se at 2.41 Å. At a charge of 0, with one unpaired electron, it has 2 Se at 2.27 Å and 1 Cu at 2.28 Å, where Se had 1 Cu at 2.40 Å and 2 Se at 2.41 Å. At a charge of +1, it has 3 Se at 2.31 to 2.44 Å, where Se had 1 Cu at 2.40 Å and 2 Se at 2.41 Å (of which 1 Cu is now 2.86 Å away), and lies 0.3 Å off the site, and one Se atom has moved 0.8 Å towards the defect's site.", "The level (+1/0) lies so near the valence-band top that the charge +1 may not be stable. The charge 0 is stable by only 0.02 eV, which is within this method's error, so it may not be stable at all. Only the nearest neighbours are listed, so longer bonds may be left out."]}, "run_times": {"this_property": ["Our DFT code, r²SCAN single point (12 atoms, 45 k-points): 13 s on 4 vCPUs (Intel Xeon).", "Our DFT code, HSE06 single point with band energies (12 atoms, 54 k-points, bands at 8 k-points): 5.4 min on 16 vCPUs (Intel Xeon).", "Our DFT code, HSE06 single point (12 atoms, 54 k-points): 2.1 min on 16 vCPUs (Intel Xeon).", "Our DFT code, r²SCAN single point with band energies (12 atoms, 72 k-points, bands at 4 k-points): 19 s on 4 vCPUs (Intel Xeon).", "Our DFT code, r²SCAN DFPT Γ-point phonons, permittivity and Born charges with their ground state (12 atoms, 160 k-points, further k-points of its own for the field's response): 6.1 min on 16 vCPUs (AMD EPYC).", "pydefect, finite-size charge corrections, 10 runs: 2 to 4 s each on 4 vCPUs, summing to 29 s.", "Its runs, timed or not, include those on the perfect crystal, and any on an element, but not those behind its hull of competing phases."]}}